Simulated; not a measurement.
{"formula": "Ca2NiTaO6", "space_group": "P2_1/m", "property": "band gap", "method": {"name": "HSE06, without phonons or spin–orbit coupling", "program": "dft", "known_error": "In our tests on 44 magnetic insulators of 3d metals, HSE06 missed the measured gap, mostly an edge of absorption, by 0.7 eV on average, and was usually too wide."}, "notes": ["Those differ slightly, which adds to the error of any difference between the runs, and can by itself fail a check.", "The least direct gap is taken within one spin.", "HSE06 can hold up moments and open a false gap in a compound that is really a metal, as many with one d electron or a mixed valence are.", "HSE06 with spin–orbit coupling isn't set up here for magnets.", "Spin–orbit coupling, which is left out, may change this gap.", "Coordinates of k are in the reciprocal axes of the conventional cell.", "The remaining notes are on the crystal's structure and ground state.", "r²SCAN+U can choose the wrong magnetic order, or give one to a crystal that really has none."], "caution": "The crystal's structure or ground state is in some doubt; see the notes after the results.", "structure": {"cell": {"a": 5.389, "b": 7.674, "c": 5.543, "beta": 91.02}, "sites": [["Ca", "2e", 0.0096, 0.25, 0.4349], ["Ca", "2e", 0.4821, 0.25, 0.9599], ["Ni", "2a", 0, 0, 0], ["Ta", "2d", 0.5, 0, 0.5], ["O", "2e", 0.5886, 0.25, 0.5265], ["O", "2e", 0.9078, 0.25, 0.0253], ["O", "4f", 0.2115, 0.043, 0.7025], ["O", "4f", 0.2944, 0.046, 0.2104]], "relaxed_in": "r²SCAN+U (U = 2.4 eV on Ni)", "starting_structure": "a calculated one from the Alexandria database"}, "values": {"band_gap_eV": 0.3, "gap_type": "indirect", "valence_top_at": "zone-boundary point k = (0.5, 0, 0)", "conduction_bottom_at": "zone-boundary point k = (0.5, 0, −0.5)", "least_direct_gap_eV": 0.69, "least_direct_gap_at": "zone-boundary point k = (0.5, 0, 0)", "band_gap_with_spin_orbit_eV": null, "sizes_of_the_largest_moments_within_atomic_spheres_μB": {"Ni": 1.15, "O": 0.24}}, "ground_state": {"method": "r²SCAN+U", "program": "dft", "energy_above_hull_meV_per_atom": 45, "band_gap_eV": 0.0, "band_gap_with_spin_orbit_eV": 0.0, "magnetic_order": "ferromagnetic", "kind_of_order_is_decided_in_this_method": false}, "notes_on_the_results": {"notes": ["Both edges belong to the majority spin.", "The remaining notes are on the crystal's structure and ground state.", "The magnetic order is undecided, since the lowest states are too close to rank with confidence.", "The crystal comes out as a metal with its U, which suits insulators: a U favours moments, and an order of charges or orbitals that would open a gap can be missed."]}, "run_times": {"this_property": ["HSE06 single point with band energies, 2 runs (20 atoms, 64 k-points, bands at 5 k-points, spin-polarised): 2.8 to 2.9 min each on 16 vCPUs (AMD EPYC).", "PBEsol+U single point, 2 runs (20 atoms, 12 k-points, spin-polarised): 12 s each on 4 vCPUs (AMD EPYC).", "PBEsol+U search for the lowest filling of the orbitals (20 atoms, 12 k-points, spin-polarised, light settings): 21 s on 4 vCPUs (AMD EPYC).", "HSE06 single point with band energies (20 atoms, 64 k-points, bands at 5 k-points, spin-polarised): 12 min on 16 vCPUs (AMD EPYC).", "Together these used 4.7 vCPU-hours."]}}